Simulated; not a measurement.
{"material": "amorphous Al₇₅Te₂₅ oxide", "family": "optical oxide films and glasses", "design": {"base": "Al", "second": "Te", "second_percent": 25, "third": null, "third_percent": 0, "fourth": null, "fourth_percent": 0}, "nominal_atomic_percent": {"Al": 28.57, "O": 61.9, "Te": 9.52}, "method": "The learned potential PET-MAD-S 1.6 cooled 6 melts of about 98 atoms (starting temperature 3100 to 3800 K) at 69 to 83 K/ps, with its pressure corrected to DFT's, to 45% of their starting temperature, and then to 300 K in a few ps. r²SCAN+rVV10 then relaxed each glass's atoms and volume at 0 K. Springs kept the hot anions from pairing. So fast a quench leaves more disorder than a real glass has, and the composition may really crystallise or unmix. VASP then calculated the cells in r²SCAN+rVV10 at one k-point, without spin. A cell counts as relaxed if no force is over 0.15 eV/Å. A learned potential proposes how the ions follow a strain or a field, and directions in which it slides are pinned. That can leave one cell's modulus a fifth too high. The moduli are Voigt's averages, an upper bound. Neighbours are counted within 1.32 times the cation's usual distance to its three nearest anions, and their means are over the cations. The mean bond length averages each kind of bond's median. The formation energy is from the elements' crystals and molecules, whose runs had their own cutoff and k-meshes, with no correction. The electrons' responses are plain r²SCAN's. The spectrum is of independent electrons on a finer mesh, with the empty bands raised by HSE06's shift. Tauc's line is fitted where α is 30,000 to 200,000 per cm, and no gap is given where it ends well below the cells' lowest transitions. The index is at 633 nm, from ε∞ in a finite field, with that spectrum's dispersion.", "check_against_measurements": {"summary": "Against measurements on dense films and bulk glasses of oxides and oxynitrides, this method's mean error, and its root-mean-square error in a change, were: density 1% low and 5% (45 cases); Young's modulus 18% low and 21% (29 cases); index 1% high and 3% (34 cases); dielectric constant κ 3% low and 37% (76 cases); Tauc gap 13% low and 23% (31 cases, and 1 with no value). Over amorphous materials of all sorts, they were 1% high and 2% for 50 bond lengths, and 1% high and 13% for 53 coordination numbers. No formation energy or thermal conductivity was compared.", "properties": {"density": {"bar": "met", "least_change_taken_as_resolved": "12%"}, "Young's modulus": {"bar": "missed, with an error in a change of 21% (23% among films), against a bar of 11% and 64% for predicting no change", "least_change_taken_as_resolved": "26%"}, "refractive index": {"bar": "missed, with an error in a change of 4.1% among films, against a bar of 3.5% and 19% for predicting no change", "least_change_taken_as_resolved": "7%"}, "dielectric constant κ": {"bar": "missed, with an error in a change of 37% (45% among films), against a bar of 15% and 90% for predicting no change", "least_change_taken_as_resolved": "57%"}, "Tauc gap": {"bar": "missed, with an error in a change of 23%, against a bar of 9% and 39% for predicting no change", "least_change_taken_as_resolved": "26%"}, "mean bond length": {"bar": "missed, with an error in a change of 2.7% among films, against a bar of 2% and 22% for predicting no change", "least_change_taken_as_resolved": "4%"}, "mean coordination number": {"bar": "missed, with an error in a change of 13% (15% among films), against a bar of 10% and 69% for predicting no change", "least_change_taken_as_resolved": "17%"}}}, "density_g_per_cm3": {"mean": 4.014, "standard_error": 0.022, "cells": 6}, "youngs_modulus_gpa": {"mean": 108.864, "standard_error": 6.756, "cells": 6}, "refractive_index": {"mean": 1.837, "standard_error": 0.011, "cells": 4}, "static_dielectric_constant": {"mean": 10.648, "standard_error": 0.585, "cells": 4}, "tauc_gap_ev": {"mean": 4.185, "standard_error": 0.076, "cells": 4}, "mean_coordination": {"mean": 4.406, "standard_error": 0.053, "cells": 6}, "mean_bond_length_angstrom": {"mean": 1.84, "standard_error": 0.004, "cells": 6}, "formation_energy_ev_per_atom": {"mean": -2.598, "standard_error": 0.014, "cells": 6}, "reuss_lower_bound_on_youngs_modulus_gpa": 101.567, "neighbours": {"Al": {"O": {"number": 4.589, "median_distance_angstrom": 1.811}}, "O": {"Al": {"number": 2.118, "median_distance_angstrom": 1.811}, "Te": {"number": 0.593, "median_distance_angstrom": 1.945}}, "Te": {"O": {"number": 3.857, "median_distance_angstrom": 1.945}}}, "spectrum": {"note": "Near and below the gap it includes the defect states that so fast a quench leaves.", "photon_energy_ev": [3.2, 3.7, 4.2, 4.7, 5.2, 5.7, 6.2, 6.7, 7.2], "epsilon_2": [0.0, 0.0, 0.01, 0.167, 0.703, 1.317, 1.997, 2.743, 2.846]}, "notes_on_the_results": {"remarks": ["HSE06's highest filled and lowest empty levels at Γ, which may be a defect's, lie 4.52, 3.74, 4.47, 4.74 eV apart in the cells. It puts the six levels on each side of the gap 1.02 eV further apart, on average, than r²SCAN does.", "Tauc's line is fitted to the cells' mean r²SCAN spectrum of independent electrons, raised by that much, where α is 30,000 to 200,000 cm⁻¹. α first reaches 10,000 cm⁻¹ at 4.60 eV and 100,000 cm⁻¹ at 5.30 eV.", "The cells' own indices are 1.841, 1.815, 1.866, 1.825, and those cells' mean density is 4.007 g/cm³."]}, "run_times": ["melt and quench on the learned potential PET-MAD-S 1.6 (with VASP's single points, to correct its pressure), 6 runs (97 to 100 atoms): 5,083 to 8,747 s each on 4 vCPUs (AMD EPYC, Intel Xeon).", "r²SCAN+rVV10 relaxation in VASP, 6 runs (97 to 100 atoms): 267 to 523 s each on 16 vCPUs (AMD EPYC, Intel Xeon).", "r²SCAN response to a field in VASP, 4 runs (97 to 100 atoms): 989 to 1,216 s each on 16 vCPUs (AMD EPYC).", "r²SCAN+rVV10 force constants in VASP, 4 runs (97 to 100 atoms): 401 to 551 s each on 16 vCPUs (AMD EPYC).", "r²SCAN+rVV10 elastic constants in VASP, 6 runs (97 to 100 atoms): 519 to 956 s each on 16 vCPUs (AMD EPYC, Intel Xeon).", "HSE06 levels in VASP, 4 runs (97 to 100 atoms): 88 to 130 s each on 16 vCPUs (AMD EPYC, Intel Xeon).", "r²SCAN optical spectrum in VASP, 4 runs (97 to 100 atoms): 326 to 547 s each on 16 vCPUs (AMD EPYC, Intel Xeon)."]}